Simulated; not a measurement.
{"formula": "KEu2TaO6", "space_group": "C2/m", "property": "orbital make-up of the electronic states", "method": {"name": "r²SCAN, with Löwdin's projections of the states", "program": "our DFT code", "known_error": "In our tests on 61 crystals, our DFT code and VASP agreed within 0.05 eV on a centre and 1 point on a share nine times in ten, but another choice of orbitals often changes a share by 10 to 60% of itself, and typically moves a centre by 0.1 eV, or by 0.3 for an early metal's d and 0.7 for a metal's p."}, "notes": ["Our DFT code projects the states on free atoms' orbitals, made orthogonal by Löwdin's method, and our own script averages over energy, so counts and shares are approximate.", "A shell's centre is the mean energy of the middle 80% of its filled states, over all its element's atoms, and its marks are the means around their 10% and 90% points. Its count includes its share of the bonds, so a formally empty shell has one too.", "What a shell has below the lowest energy that is counted, as in the 2s bands of N, O and F, is left out, so its count can be short.", "Energies are from the valence-band top, and states are counted down to −12 eV, or −17 for K 3p. A shell may have gaps between its marks, so its centre is a mean and needn't be a level. Weight in a distant band can pull a mark far out, and the centre too.", "The shares of the highest filled and the lowest empty state are means over any states that are degenerate with them. Those within 0.3 eV can differ, since a flatter band nearby can outweigh that state.", "The rest of the states lies in shells that aren't named, such as most elements' outer s, or in no orbital, as between the atoms. Most metals' empty p shells aren't projected on, so their neighbours' counts and shares take in part of that weight.", "The d shell of Eu is wide enough to take in part of the neighbours' states, so its weight in the filled states can be too high.", "These states are calculated without spin–orbit coupling, which would split Eu 4f and Ta 5d.", "The remaining notes are on the crystal's structure and ground state.", "r²SCAN puts Eu's filled 4f levels too high, which narrows the gap of a compound of divalent Eu or closes it, and its volume can be 5% too small. It also binds trivalent Eu too weakly, by about 0.6 eV for each Eu atom beyond its usual error, in our test against measurement.", "Beside the open 4f shell of trivalent Ce, Eu or Yb, the gap in r²SCAN usually opens at the 4f levels, and was 4 to 8 times too narrow in our tests on five oxides.", "r²SCAN can choose the wrong magnetic order, or give one to a crystal that really has none."], "caution": "The crystal's structure or ground state is in some doubt; see the notes after the results.", "structure": {"cell": {"a": 12.433, "b": 5.634, "c": 8.64, "beta": 105.73}, "sites": [["K", "4i", 0.1153, 0, 0.4775], ["Eu", "4i", 0.1291, 0, 0.9299], ["Eu", "4i", 0.4121, 0, 0.7972], ["Ta", "4i", 0.3407, 0, 0.2952], ["O", "4g", 0, 0.2501, 0], ["O", "4i", 0.3268, 0, 0.5017], ["O", "8j", 0.0472, 0.2657, 0.7109], ["O", "8j", 0.2348, 0.2361, 0.1662]], "relaxed_in": "r²SCAN", "starting_structure": "a guess, made by putting other elements into another crystal's structure, and relaxing or resizing it with learned potentials"}, "values": {"filled_shells": {"K 3p": {"electrons_per_atom": 5.9, "centre_eV": -12.53, "lower_mark_eV": -12.8, "upper_mark_eV": -12.1}, "Eu 5d": {"electrons_per_atom": 1.1, "centre_eV": -3.06, "lower_mark_eV": -4.3, "upper_mark_eV": -1.5}, "Eu 4f": {"electrons_per_atom": 6.2, "centre_eV": -1.07, "lower_mark_eV": -1.9, "upper_mark_eV": -0.4}, "Ta 5d": {"electrons_per_atom": 2.4, "centre_eV": -3.99, "lower_mark_eV": -4.4, "upper_mark_eV": -3.0}, "O 2p": {"electrons_per_atom": 4.9, "centre_eV": -2.56, "lower_mark_eV": -4.2, "upper_mark_eV": -1.1}}, "shares_within_0.3_eV_of_the_valence_band_top_percent": {"Eu 4f": 59, "O 2p": 36, "Eu 5d": 2, "the rest": 2}, "shares_within_0.3_eV_of_the_conduction_band_bottom_percent": {"Eu 4f": 85, "O 2p": 12, "Eu 5d": 1, "the rest": 2}, "shares_of_the_highest_filled_state_percent": {"Eu 4f": 57, "O 2p": 40, "the rest": 2}, "shares_of_the_lowest_empty_state_percent": {"Eu 4f": 90, "O 2p": 6, "Eu 5d": 1, "Ta 5d": 1, "the rest": 2}, "other_spins_edge_below_the_valence_band_top_eV": 0.88, "other_spins_edge_above_the_conduction_band_bottom_eV": 3.6, "top_and_bottom_have_opposite_spins": false}, "ground_state": {"method": "r²SCAN", "program": "our DFT code", "energy_above_hull_meV_per_atom": 2, "magnetic_order": "ferromagnetic", "kind_of_order_is_decided_in_this_method": false}, "notes_on_the_results": {"notes": ["The highest energy at which K 3p holds most of the states is −12.09 eV, and the next band begins 7.25 eV above that.", "The remaining notes are on the crystal's structure and ground state.", "Its Eu has a moment of about 6 μB, which marks it as trivalent, or nearly so. The real trivalent ion has no moment in its ground state, since its orbital moment, which is left out here, cancels its spin. r²SCAN also puts its one empty majority-spin 4f level at or just above the Fermi level, which closes any real gap or makes it far too narrow.", "The magnetic order is undecided, since the lowest states are too close to rank with confidence."]}, "run_times": {"this_property": ["Our DFT code, r²SCAN single point with density of states (20 atoms, 144 k-points, 847-point k-mesh for the density of states, spin-polarised): 3.7 min on 16 vCPUs (Intel Xeon)."]}}